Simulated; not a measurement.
{"formula": "BaCa2MgSi2O8", "space_group": "P-3", "property": "lattice thermal conductivity", "of": {"temperature_K": 600}, "method": {"name": "the phonons' Boltzmann equation with three-phonon, four-phonon and isotope scattering, and wave-like tunnelling between branches, on forces from r²SCAN", "program": "The DFT code, phono3py 4.13 and FourPhonon 1.3, with our own scripts for the force constants", "known_error": "In our test of r²SCAN near 300 K on 7 crystals with such strongly damped phonons, it was typically a factor of 1.4 from the measured value, and mostly too low."}, "notes": ["The conductivity is a mean over directions, for the perfect lattice as it is at 0 K, whether or not that survives to this temperature.", "The force constants were fitted to the forces in 100 randomly displaced supercells, with Born charges found by perturbation theory with r²SCAN.", "The strongest bonds set the cubic forces' share, which says little of a loosely held atom.", "The carriers' medians are weighted by the heat that each mode carries, and that of the free path needn't be the product of the other two. These medians follow whichever modes still carry the heat, so more scattering can raise them.", "Branches are counted from the lowest at each wavevector.", "The phonons' mesh has 567 wavevectors, and a listed mode's share of the heat is that of all its equivalent wavevectors together. The modes nearest Γ also stand for the longer waves that the mesh misses, so their shares, and those of the lowest frequencies, depend on the mesh. The four-phonon rates are sampled at random, so the lifetime and share of a mode that is scattered mostly that way can be far off.", "Tunnelling between branches is in the conductivity, and is left out of the shares of the heat and of the medians.", "The grains' walls are taken to scatter every phonon. The values by axis within one grain have the bulk crystal's tunnelling.", "An element's sites are numbered in the order in which the structure lists them.", "Wavevectors q are in the reciprocal axes of the conventional cell.", "The remaining notes are on the crystal's structure and ground state.", "The gap in r²SCAN is typically 20 to 30% too narrow, by our tests."], "caution": "Some of these results are doubtful; see the notes after them.", "values": {"conductivity_W_per_m_K": 2.0, "conductivity_by_axis_W_per_m_K": {"a": 1.8, "b": 1.8, "c": 2.3}, "isotopically_pure_conductivity_W_per_m_K": 2.0, "conductivity_in_100_nm_grains_W_per_m_K": 1.8, "conductivity_by_axis_within_one_100_nm_grain_W_per_m_K": {"a": 1.7, "b": 1.7, "c": 2.1}, "frequency_below_which_heat_is_carried_in_100_nm_grains_cm-1": {"50%": 108, "90%": 426}, "percent_of_heat_by_the_lowest_three_branches_in_100_nm_grains": 48, "lattice_thermal_diffusivity_mm2_per_s": 0.65, "isochoric_heat_capacity_MJ_per_m3_K": 3.01, "heat_carriers": {"median_free_path_nm": 2.7, "median_speed_km_per_s": 2.7, "median_lifetime_ps": 1.3, "percent_of_heat_capacity_that_carries_half_the_heat": 1.5}, "frequency_below_which_heat_is_carried_cm-1": {"50%": 89, "90%": 406}, "percent_of_heat_by_frequency_cm-1": {"0 to 100": 52, "100 to 200": 22, "200 to 300": 11, "300 to 400": 5, "400 to 500": 3, "500 to 600": 2, "600 to 700": 0, "700 to 800": 0, "800 to 900": 1, "over 900": 5}, "percent_of_heat_by_branch": {"1": 16, "2": 17, "3": 21, "4": 5, "5": 5, "6": 2, "7 to 42": 34}, "modes_that_carry_the_most_heat": [{"branch": 3, "at": "q = (1/9, 0, 0)", "equivalent_wavevectors": 6, "frequency_cm-1": 52, "speed_km_per_s": 5.8, "lifetime_ps": 6.0, "percent_of_heat": 7.2}, {"branch": 1, "at": "q = (1/9, 0, 0)", "equivalent_wavevectors": 6, "frequency_cm-1": 27, "speed_km_per_s": 3.2, "lifetime_ps": 11, "percent_of_heat": 4.1}, {"branch": 2, "at": "q = (1/9, 0, 0)", "equivalent_wavevectors": 6, "frequency_cm-1": 32, "speed_km_per_s": 4.0, "lifetime_ps": 6.6, "percent_of_heat": 3.8}, {"branch": 3, "at": "q = (0, 0, 1/7)", "equivalent_wavevectors": 2, "frequency_cm-1": 54, "speed_km_per_s": 7.4, "lifetime_ps": 4.6, "percent_of_heat": 2.9}, {"branch": 3, "at": "q = (0, 1/9, 1/7)", "equivalent_wavevectors": 6, "frequency_cm-1": 70, "speed_km_per_s": 5.4, "lifetime_ps": 3.3, "percent_of_heat": 2.9}, {"branch": 3, "at": "q = (1/9, 0, 1/7)", "equivalent_wavevectors": 6, "frequency_cm-1": 69, "speed_km_per_s": 5.2, "lifetime_ps": 3.5, "percent_of_heat": 2.9}, {"branch": 1, "at": "q = (0, 1/9, 1/7)", "equivalent_wavevectors": 6, "frequency_cm-1": 38, "speed_km_per_s": 3.2, "lifetime_ps": 6.9, "percent_of_heat": 2.1}, {"branch": 1, "at": "q = (0, 0, 1/7)", "equivalent_wavevectors": 2, "frequency_cm-1": 27, "speed_km_per_s": 3.6, "lifetime_ps": 14, "percent_of_heat": 2.0}], "heat_capacity_weighted_anharmonic_linewidth_percent_of_frequency": 4.7, "cubic_forces_at_classical_thermal_displacements_percent_of_harmonic": 20, "four_phonon_percent_of_heat_carrying_phonons_scattering": 24, "tunnelling_percent_of_conductivity": 33}, "structure": {"cell": {"a": 5.425, "c": 6.8}, "sites": [["Ba", "1a", 0, 0, 0], ["Ca", "2d", "1/3", "2/3", 0.3407], ["Mg", "1b", 0, 0, 0.5], ["Si", "2d", "1/3", "2/3", 0.7727], ["O", "2d", "1/3", "2/3", 0.0085], ["O", "6g", 0.1163, 0.3544, 0.6752]], "relaxed_in": "r²SCAN", "starting_structure": "a measured one from the Crystallography Open Database"}, "ground_state": {"method": "r²SCAN", "program": "dft", "energy_above_hull_meV_per_atom": 0, "magnetic_order": "none"}, "notes_on_the_results": {"notes": ["The conductivity would be 24% higher without four-phonon scattering, and unchanged in the relaxation-time approximation.", "Our own correction for the longest sound waves, which phono3py's mesh samples poorly, gives 9% of the conductivity.", "Tunnelling isn't calculated again for the mean values without four-phonon scattering, with one isotope of each element and in grains, but is held at 0.64 W/(m K).", "By the fitted force constants, the lowest optical mode at Γ is 89 cm⁻¹, moving the atoms mostly perpendicular to c, with 60% of its kinetic energy on Ba and 27% on O (20% on O1); and the lowest mode of the waves that double the cell, at L, is 50 cm⁻¹, moving the atoms mostly perpendicular to c, with 62% of its kinetic energy on Ba and 25% on O (23% on O2).", "At 600 K its phonons are strongly damped. Heat then also shifts their frequencies, which is left out, and can change the value by a third or more.", "A separate calculation of its harmonic spectrum, by frozen waves, found no imaginary mode at its own wavevectors.", "The remaining notes are on the crystal's structure and ground state.", "Learned potentials relaxed some other structures of this formula and put them higher, and DFT didn't calculate them, so one may still be lower."]}, "run_times": {"this_property": ["Drawing of randomly displaced supercells: 2 s on 4 vCPUs (AMD EPYC).", "r²SCAN single point, 40 runs: from 13 s (42 atoms, 2×2×2 k-mesh) to 35 s (70 atoms, 4 k-points) on 4 vCPUs (AMD EPYC), summing to 13 min.", "r²SCAN single point, 64 runs: from 8 s to 20 s (both of those: 70 atoms, 6 k-points) on 16 vCPUs, summing to 12 min.", "r²SCAN DFPT permittivity and Born charges with their ground state (14 atoms, 72 k-points, further k-points of its own for the field's response): 7 s on 16 vCPUs (AMD EPYC).", "phono3py and FourPhonon, phonon Boltzmann transport with three-phonon scattering and randomly sampled four-phonon processes, after a fit of force constants to given forces (14 atoms, 567 three-phonon q-points): 4.5 min on 16 vCPUs (AMD EPYC).", "Together these used 5.2 vCPU-hours."]}}